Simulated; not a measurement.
{"formula": "Sr6Pt2Ag", "space_group": "P-31m", "property": "orbital make-up of the electronic states", "method": {"name": "r²SCAN, with Löwdin's projections of the states", "program": "our DFT code", "known_error": "In our tests on 61 crystals, our DFT code and VASP agreed within 0.05 eV on a centre and 1 point on a share nine times in ten, but another choice of orbitals often changes a share by 10 to 60% of itself, and typically moves a centre by 0.1 eV, or by 0.3 for an early metal's d and 0.7 for a metal's p."}, "notes": ["Our DFT code projects the states on free atoms' orbitals, made orthogonal by Löwdin's method, and our own script averages over energy, so counts and shares are approximate.", "A shell's centre is the mean energy of the middle 80% of its filled states, over all its element's atoms, and its marks are the means around their 10% and 90% points. Its count includes its share of the bonds, so a formally empty shell has one too.", "Energies are from the Fermi level, and states are counted down to −12 eV. A shell may have gaps between its marks, so its centre is a mean and needn't be a level. Weight in a distant band can pull a mark far out, and the centre too.", "Densities of states are of both spins, and are converged to about 5%, except beside narrow peaks and in dips. Those at the Fermi level are averaged over about 0.1 eV, so beside a steep edge they take in its tail.", "The rest of the states lies in shells that aren't named, such as most elements' outer s, or in no orbital, as between the atoms. Most metals' empty p shells aren't projected on, so their neighbours' counts and shares take in part of that weight.", "The empty d shell of Sr is projected on for the shares, and not for the counts.", "The d shell of Sr is wide enough to take in part of the neighbours' states, so its weight at the Fermi level can be too high.", "These states are calculated without spin–orbit coupling, which would split Pt 5d."], "values": {"filled_shells": {"Pt 5d": {"electrons_per_atom": 9.6, "centre_eV": -2.89, "lower_mark_eV": -3.1, "upper_mark_eV": -2.7}, "Ag 4d": {"electrons_per_atom": 9.9, "centre_eV": -4.99, "lower_mark_eV": -5.1, "upper_mark_eV": -4.9}}, "states_at_the_fermi_level_per_eV_per_atom": 0.54, "mean_states_per_eV_per_atom_in_ranges_from_the_fermi_level": {"−1.5 to 0 eV": 0.52, "−0.3 to 0 eV": 0.5, "0 to 0.3 eV": 0.43, "0 to 1.5 eV": 0.86}, "shares_at_the_fermi_level_percent": {"Sr 4d": 59, "Pt 5d": 2, "the rest": 38}, "states_at_the_fermi_level_per_eV_per_atom_of_its_element": {"Sr 4d": 0.48, "Pt 5d": 0.048, "Ag 4d": 0.013}}, "structure": {"cell": {"a": 7.573, "c": 7.215}, "sites": [["Sr", "6k", 0.3454, 0, 0.2348], ["Pt", "2c", "1/3", "2/3", 0], ["Ag", "1b", 0, 0, 0.5]], "relaxed_in": "r²SCAN", "starting_structure": "a calculated one from the Alexandria database"}, "ground_state": {"method": "r²SCAN", "program": "our DFT code", "energy_above_hull_meV_per_atom": 38, "magnetic_order": "none"}, "notes_on_the_results": {"notes": ["Within 1.5 eV of the Fermi level the density of states, per eV and atom and averaged over about 0.1 eV, is highest (1.56) at +1.45 eV. Within 1.5 eV of the Fermi level it is lowest (0.12) at the lower end of that range."]}, "run_times": {"this_property": ["Our DFT code, r²SCAN single point with density of states, 2 runs (9 atoms, 180 k-points, 900-point k-mesh for the density of states): 17 to 19 s each on 16 vCPUs (AMD EPYC).", "Of these, the runs added for the analysis of the shells (methods run: r²SCAN) used 5.1 vCPU-minutes.", "Of these, the runs added for the analysis of the Fermi level (methods run: r²SCAN) used 4.5 vCPU-minutes.", "A calculation may also rest on runs that weren't added for it."]}}